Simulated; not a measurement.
{"formula": "Ag6CuS4", "space_group": "C2", "property": "electric field gradients and quadrupole couplings", "method": {"name": "r²SCAN", "program": "dft", "known_error": "In our tests on 74 crystals, 83 quadrupole couplings of various elements lay typically 10% from the measured ones, and within 25% four times in five, though small ones can be far off."}, "notes": ["The gradients are for atoms at rest. Vzz is the tensor's principal value of largest size. A coupling is the size of eQVzz/h, for the isotope's tabulated quadrupole moment Q (Stone, IAEA, INDC(NDS)-0833, 2021). A site's number counts its element's sites in the structure's order."], "values": {"sites": {"Ag1": {"Vzz_1e21_V_per_m2": 5.07, "asymmetry": 0.17}, "Ag2": {"Vzz_1e21_V_per_m2": -8.83, "asymmetry": 0.42}, "Ag3": {"Vzz_1e21_V_per_m2": 9.8, "asymmetry": 0.58}, "Ag4": {"Vzz_1e21_V_per_m2": 5.97, "asymmetry": 0.31}, "Cu": {"Vzz_1e21_V_per_m2": -2.67, "asymmetry": 0.24, "Vzz_axis": "at 38° to its shortest bond (to S)", "isotope": "63Cu", "quadrupole_coupling_size_MHz": 14.2, "highest_NQR_line_MHz": 7.18}, "S1": {"Vzz_1e21_V_per_m2": 4.0, "asymmetry": 0.55, "isotope": "33S", "quadrupole_coupling_size_MHz": 6.71, "highest_NQR_line_MHz": 3.52}, "S2": {"Vzz_1e21_V_per_m2": 6.38, "asymmetry": 0.12, "isotope": "33S", "quadrupole_coupling_size_MHz": 10.7, "highest_NQR_line_MHz": 5.37}}}, "structure": {"cell": {"a": 13.014, "b": 6.499, "c": 5.228, "beta": 111.23}, "sites": [["Ag", "2a", 0, 0, 0], ["Ag", "2b", 0, 0.5659, 0.5], ["Ag", "4c", 0.1625, 0.9016, 0.5571], ["Ag", "4c", 0.1637, 0.2668, 0.8817], ["Cu", "2a", 0, 0.4569, 0], ["S", "4c", 0.1268, 0.7091, 0.9483], ["S", "4c", 0.1335, 0.2639, 0.3584]], "relaxed_in": "r²SCAN", "starting_structure": "a calculated one from the Alexandria database"}, "ground_state": {"method": "r²SCAN", "program": "dft", "energy_above_hull_meV_per_atom": 81, "magnetic_order": "none"}, "notes_on_the_results": {"notes": ["By Löwdin's projections, Cu's d orbitals hold 9.73 electrons, and dxy + dx²−y² − (dxz + dyz)/2 − dz² is −0.06, with z along the axis of Vzz. These counts move charge from anions to cations, so they compare only between sites with like neighbours, and to about 0.03 electron. A positive imbalance makes Vzz more positive, but uneven p orbitals, which aren't counted, often outweigh it.", "At Ag1, Ag2, Ag3, Ag4, S1 and S2, a coarser mesh of k-points may change the gradient by up to a quarter, or by 0.04 × 10²¹ V/m² where it is small."]}, "run_times": {"this_property": ["r²SCAN single point with electric field gradients, 2 runs (11 atoms): 16 s (480 k-points) and 27 s (960 k-points) on 16 vCPUs.", "r²SCAN single point (11 atoms, 480 k-points): 54 s on 16 vCPUs (Intel Xeon).", "Together these used 26 vCPU-minutes."]}}